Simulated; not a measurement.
{"formula": "BaHf(BO3)2", "space_group": "R-3c", "property": "Seebeck coefficient against doping and temperature", "of": {"carriers": "electrons"}, "method": {"name": "Boltzmann equation at a constant relaxation time, on r²SCAN's bands with spin–orbit coupling", "program": "The DFT code and BoltzTraP2 26.3.1", "known_error": "In our only tests with gaps over 1 eV in r²SCAN, on three oxides and TiCoSb, whose gaps reach 2.2 eV, it fell short of all 14 measured coefficients, typically by a third. Our checks add no k-points between the lines that a note describes, so a value can occasionally be off by several times what they show, above all where many bands cross near an edge, as in a supercell."}, "notes": ["Each mass is that of one parabolic band with as many electrons and the same conductivity or Seebeck coefficient.", "The values without an axis are for grains of all orientations side by side.", "While one sign of carrier conducts, the coefficient depends on how the relaxation time changes with energy, and not on its length. The second set of values has scattering in proportion to the density of states, which in doped crystals missed measurements by more, nearly always falling short, and sometimes had the wrong sign.", "The highest power factor is sought among the dopings of 10¹⁷ to 10²¹ per cm³ that give the coefficient the carriers' own sign, and leave the Fermi level within 0.5 eV of the gap.", "Doping only moves the Fermi level in the static crystal's bands, which is crude at 10²¹ per cm³. Phonon drag and polarons are left out, and whether the crystal can be so doped or so heated isn't calculated.", "The remaining notes are on the crystal's structure and ground state.", "The gap in r²SCAN is typically 20 to 30% too narrow, by our tests."], "values": {"net_doping_per_cm3": [1e+18, 1e+19, 1e+20, 1e+21], "seebeck_coefficient_microvolt_per_K": {"300 K": [-533, -336, -151, -38], "600 K": [-619, -421, -228, -76], "900 K": [-674, -476, -282, -115]}, "seebeck_coefficient_with_scattering_by_density_of_states_microvolt_per_K": {"300 K": [-494, -297, -116, -3], "600 K": [-570, -372, -180, -17], "900 K": [-616, -418, -222, -43]}, "seebeck_coefficient_by_axis_microvolt_per_K": {"a": {"300 K": [-531, -334, -151, -41], "600 K": [-619, -422, -229, -77], "900 K": [-675, -477, -282, -113]}, "c": {"300 K": [-544, -346, null, null], "600 K": [null, null, null, null], "900 K": [null, null, null, null]}}, "conductivity_over_relaxation_time_1e18_per_ohm_m_s": {"300 K": [0.023, 0.23, 2.2, 17], "600 K": [0.021, 0.21, 2.0, 16], "900 K": [0.018, 0.18, 1.7, 13]}, "conductivity_over_relaxation_time_by_axis_1e18_per_ohm_m_s": {"a": {"300 K": [0.03, 0.3, 2.9, 23], "600 K": [0.027, 0.27, 2.6, 20], "900 K": [0.023, 0.23, 2.2, 17]}, "c": {"300 K": [0.0093, 0.093, 0.97, null], "600 K": [null, null, null, null], "900 K": [null, null, null, null]}}, "fermi_level_above_the_conduction_band_bottom_eV": {"300 K": [-0.1, -0.04, 0.04, 0.24], "600 K": [-0.25, -0.13, 0.0, 0.22], "900 K": [-0.43, -0.25, -0.06, 0.18]}, "conductivity_mass_in_electron_masses": {"300 K": [1.2, 1.2, 1.3, 1.6], "600 K": [1.4, 1.4, 1.4, 1.8], "900 K": [1.6, 1.6, 1.6, 2.2]}, "seebeck_mass_in_electron_masses": {"300 K": [1.4, 1.4, 1.3, 1.3], "600 K": [1.3, 1.3, 1.3, 1.3], "900 K": [1.4, 1.4, 1.4, 1.4]}, "highest_power_factor_over_relaxation_time_1e10_W_per_m_K2_s": {"300 K": 5.1, "600 K": 12, "900 K": 19}, "doping_at_that_power_factor_per_cm3": {"300 K": 1e+20, "600 K": 3e+20, "900 K": 5e+20}, "seebeck_coefficient_at_that_power_factor_microvolt_per_K": {"300 K": -148, "600 K": -152, "900 K": -161}, "gap_of_these_bands_eV": 5.38}, "structure": {"cell": {"a": 5.155, "c": 33.952}, "sites": [["Ba", "6a", 0, 0, 0.25], ["Hf", "6b", 0, 0, 0], ["B", "12c", 0, 0, 0.1312], ["O", "36f", 0.0334, 0.4593, 0.2971]], "relaxed_in": "r²SCAN", "starting_structure": "a measured one from the Crystallography Open Database"}, "ground_state": {"method": "r²SCAN", "program": "dft", "energy_above_hull_meV_per_atom": 0, "magnetic_order": "none"}, "notes_on_the_results": {"notes": ["The bands have a gap of 5.38 eV, against a gap of 5.40 eV without spin–orbit coupling.", "Within 0.3 eV of their bottom, the conduction bands have minima at Γ (one valley), at the zone-boundary point k = (0, 0, 1.5) (one valley, 0.11 eV higher) and at Γ (one valley, 0.22 eV higher). Here k is in the reciprocal axes of the conventional cell. Valleys with a barrier of under 15 meV between them count as one. Where two bands cross, the interpolation can make the crossing look like a valley.", "The sums count the calculated bands' states within 1.2 eV of the band edges, with BoltzTraP2's limit on the Fermi function's argument (fd._FD_XMAX) set to 60. For the second set, our script finds the mean squared velocity at each energy in bins of 0.005 meV, on up to eight randomly shifted k-meshes.", "BoltzTraP2 interpolated the bands from 116 k-points that symmetry leaves distinct, and misses further points near the edges by about 1 meV. The crystal's lattice planes lie up to 11.3 Å apart, so each k-point near a band edge was put on a line of 16 across the zone, at right angles to those planes. As a check, the sums were repeated with lines of half as many, and with a Fourier series that is smoother from one line to the next, each time with other random shifts. That changes the given tables of Seebeck coefficients and conductivities by 5% or less, with a coefficient's size taken as at least 86 μV/K and at most 500. Any that it changes by over 5%, or doesn't give, is null, as is an axis's coefficient wherever its conductivity is. So is any mass or power factor that rests on one, or itself changes by over 10%, or whose best doping isn't settled.", "The remaining notes are on the crystal's structure and ground state.", "The crystal's relaxation began in space group R3c with 20 atoms in the primitive cell, and ended within 0.03 Å of the higher symmetry of space group R-3c."]}, "run_times": {"this_property": ["r²SCAN+SOC single point with band energies, 3 runs (20 atoms, 49 k-points): from 37 s (bands at 28 k-points) to 2.4 min (bands at 84 k-points) on 16 vCPUs, summing to 3.7 min.", "BoltzTraP2, band interpolation and Boltzmann transport, 3 runs (20 atoms, 22 bands): from 23 s to 37 s (both of those: 116 irreducible k-points) on 4 vCPUs (AMD EPYC), summing to 94 s.", "BoltzTraP2, band interpolation and search for valleys (20 atoms, 22 bands, 38 irreducible k-points): 3 s on 4 vCPUs (AMD EPYC).", "Together these used 65 vCPU-minutes."]}}